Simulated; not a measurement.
{"series": "Crystals in Pm-3m with 1 Ca and 1 X in the primitive cell: Hall coefficients", "what_changes": "the element X, and at times its site or the structure's type", "about": "These values are gathered from the members' own records, and the series may have further members that aren't given here. A pair of members is compared in the methods that have both. The methods disagree on it if two put it in opposite orders, each by more than any stated margin, and it's otherwise too close to tell if one is within that margin. Signs are counted likewise. A percentage is null where the mean size is within the margin. Agreement between methods doesn't show that they're right.", "quantities": [{"quantity": "the mean weak-field Hall coefficient at 295 K, for equal mean free paths, in 1e-10 m³/C", "methods_and_checks": ["Plane-wave PAW DFT, on perfect crystals at zero pressure, some of which may really be disordered, or stable only at another pressure or temperature. The main method is r²SCAN. Every method takes the main one's 0 K lattice. The transport is semiclassical, and the scattering isn't calculated: all states are assumed to have equal paths. The mean is a third of the Hall tensor's trace, and is negative for electrons. Our Hall coefficients missed their lab check, which was fixed beforehand for equal paths. In 15 nonmagnetic compounds at room temperature, two of them silicides and none an aluminide, the main method's differed from the measured ones by a median 59%, with one sign wrong, and 5 of 14 elements' signs were wrong too. For equal times the compounds' differed by 57%, with no sign wrong. With the phonons' own scattering they differed by 39%, with no sign wrong, in the 14 that gave a value. Most of the measurements are of films or were read off figures, and three doubtful ones were left out. Other studies of three of our worst misses, which we looked for only afterwards, differ from those used by up to tenfold and lie nearer to ours, so these figures may overstate our errors up to twofold."], "members": [{"member": "CaPd (Pm-3m)", "note": "In r²SCAN its bands' parts of the mean Hall coefficient for equal paths nearly cancel, so unequal scattering could change even its sign.", "r²SCAN": -1.1, "PBEsol": -1.15, "LAK": -1.14, "HSE06": -1.31, "r²SCAN with spin–orbit coupling": -1.08}, {"member": "CaCd (Pm-3m)", "note": "In r²SCAN its bands' parts of the mean Hall coefficient for equal paths nearly cancel, so unequal scattering could change even its sign.", "r²SCAN": 0.47, "PBEsol": 0.557, "LAK": 0.422, "HSE06": 0.383, "r²SCAN with spin–orbit coupling": 0.441}, {"member": "CaIn (Pm-3m)", "note": "Its lattice has imaginary harmonic phonons at 295 K in r²SCAN, of up to 1.7i meV. Whether the real crystal keeps this structure wasn't calculated. The mean Hall coefficient's sign depends on the scattering: r²SCAN's for equal paths is the opposite of that for equal times and the phonons' own scattering in PBEsol and RPBE, and so may be wrong.", "r²SCAN": 0.798, "PBEsol": 0.755, "LAK": 0.882, "HSE06": 0.812, "r²SCAN with spin–orbit coupling": 0.738}, {"member": "CaHg (Pm-3m)", "note": "The mean Hall coefficient's sign depends on the scattering: r²SCAN's for equal paths is the opposite of that for equal times, and so may be wrong. In r²SCAN its bands' parts of the mean Hall coefficient for equal paths nearly cancel, so unequal scattering could change even its sign.", "r²SCAN": 0.37, "PBEsol": 0.446, "LAK": 0.368, "HSE06": 0.323, "r²SCAN with spin–orbit coupling": 0.109}, {"member": "CaTl (Pm-3m)", "r²SCAN": 0.476, "PBEsol": 0.018, "LAK": 0.492, "HSE06": 0.07, "r²SCAN with spin–orbit coupling": 0.146}], "agreement": {"margin": 0.05, "all methods": {"on_each_member's_sign": {"agree": 4, "disagree": 0, "too_close_to_tell": 1}, "on_each_pair's_order": {"agree": 8, "disagree": 2}}, "PBEsol against r²SCAN": {"on_each_member's_sign": {"agree": 4, "disagree": 0, "too_close_to_tell": 1}, "on_each_pair's_order": {"agree": 8, "disagree": 1, "too_close_to_tell": 1}, "mean_difference": -0.0776, "mean_absolute_difference_as_percent_of_the_mean_size": 22.2, "mean_absolute_difference_in_changes_between_members_as_percent_of_their_mean_size": 31.2}, "LAK against r²SCAN": {"on_each_member's_sign": {"agree": 5, "disagree": 0}, "on_each_pair's_order": {"agree": 9, "disagree": 0, "too_close_to_tell": 1}, "mean_difference": 0.002, "mean_absolute_difference_as_percent_of_the_mean_size": 5.9, "mean_absolute_difference_in_changes_between_members_as_percent_of_their_mean_size": 8.2}, "HSE06 against r²SCAN": {"on_each_member's_sign": {"agree": 5, "disagree": 0}, "on_each_pair's_order": {"agree": 8, "disagree": 1, "too_close_to_tell": 1}, "mean_difference": -0.147, "mean_absolute_difference_as_percent_of_the_mean_size": 23.8, "mean_absolute_difference_in_changes_between_members_as_percent_of_their_mean_size": 25.7}, "r²SCAN with spin–orbit coupling against r²SCAN": {"on_each_member's_sign": {"agree": 5, "disagree": 0}, "on_each_pair's_order": {"agree": 8, "disagree": 0, "too_close_to_tell": 2}, "mean_difference": -0.132, "mean_absolute_difference_as_percent_of_the_mean_size": 21.8, "mean_absolute_difference_in_changes_between_members_as_percent_of_their_mean_size": 23.9}}}, {"quantity": "the mean weak-field Hall coefficient at 295 K, for equal relaxation times, in 1e-10 m³/C", "methods_and_checks": ["Plane-wave PAW DFT, on perfect crystals at zero pressure, some of which may really be disordered, or stable only at another pressure or temperature. The main method is r²SCAN. Every method takes the main one's 0 K lattice. The transport is semiclassical, and the scattering isn't calculated: all states are assumed to have equal times. The mean is a third of the Hall tensor's trace, and is negative for electrons. Our Hall coefficients missed their lab check, which was fixed beforehand for equal paths. In 15 nonmagnetic compounds at room temperature, two of them silicides and none an aluminide, the main method's differed from the measured ones by a median 59%, with one sign wrong, and 5 of 14 elements' signs were wrong too. For equal times the compounds' differed by 57%, with no sign wrong. With the phonons' own scattering they differed by 39%, with no sign wrong, in the 14 that gave a value. Most of the measurements are of films or were read off figures, and three doubtful ones were left out. Other studies of three of our worst misses, which we looked for only afterwards, differ from those used by up to tenfold and lie nearer to ours, so these figures may overstate our errors up to twofold."], "members": [{"member": "CaPd (Pm-3m)", "note": "In r²SCAN its bands' parts of the mean Hall coefficient for equal paths nearly cancel, so unequal scattering could change even its sign.", "r²SCAN": -4.03, "PBEsol": -4.22, "LAK": -3.83, "HSE06": -3.38, "r²SCAN with spin–orbit coupling": -4.01}, {"member": "CaCd (Pm-3m)", "note": "In r²SCAN its bands' parts of the mean Hall coefficient for equal paths nearly cancel, so unequal scattering could change even its sign.", "r²SCAN": -0.045, "PBEsol": 0.182, "LAK": -0.13, "HSE06": -0.159, "r²SCAN with spin–orbit coupling": -0.031}, {"member": "CaIn (Pm-3m)", "note": "Its lattice has imaginary harmonic phonons at 295 K in r²SCAN, of up to 1.7i meV. Whether the real crystal keeps this structure wasn't calculated. The mean Hall coefficient's sign depends on the scattering: r²SCAN's for equal paths is the opposite of that for equal times and the phonons' own scattering in PBEsol and RPBE, and so may be wrong.", "r²SCAN": -0.304, "PBEsol": -0.025, "LAK": -0.215, "HSE06": -0.189, "r²SCAN with spin–orbit coupling": -0.173}, {"member": "CaHg (Pm-3m)", "note": "The mean Hall coefficient's sign depends on the scattering: r²SCAN's for equal paths is the opposite of that for equal times, and so may be wrong. In r²SCAN its bands' parts of the mean Hall coefficient for equal paths nearly cancel, so unequal scattering could change even its sign.", "r²SCAN": -0.149, "PBEsol": -0.001, "LAK": -0.142, "HSE06": -0.159, "r²SCAN with spin–orbit coupling": 0.031}, {"member": "CaTl (Pm-3m)", "r²SCAN": 0.367, "PBEsol": 0.454, "LAK": 0.32, "HSE06": 0.306, "r²SCAN with spin–orbit coupling": -0.145}], "agreement": {"margin": 0.05, "all methods": {"on_each_member's_sign": {"agree": 1, "disagree": 2, "too_close_to_tell": 2}, "on_each_pair's_order": {"agree": 4, "disagree": 3, "too_close_to_tell": 3}}, "PBEsol against r²SCAN": {"on_each_member's_sign": {"agree": 2, "disagree": 0, "too_close_to_tell": 3}, "on_each_pair's_order": {"agree": 9, "disagree": 0, "too_close_to_tell": 1}, "mean_difference": 0.11, "mean_absolute_difference_as_percent_of_the_mean_size": 19.0, "mean_absolute_difference_in_changes_between_members_as_percent_of_their_mean_size": 11.9}, "LAK against r²SCAN": {"on_each_member's_sign": {"agree": 4, "disagree": 0, "too_close_to_tell": 1}, "on_each_pair's_order": {"agree": 9, "disagree": 0, "too_close_to_tell": 1}, "mean_difference": 0.0328, "mean_absolute_difference_as_percent_of_the_mean_size": 8.7, "mean_absolute_difference_in_changes_between_members_as_percent_of_their_mean_size": 7.8}, "HSE06 against r²SCAN": {"on_each_member's_sign": {"agree": 4, "disagree": 0, "too_close_to_tell": 1}, "on_each_pair's_order": {"agree": 7, "disagree": 0, "too_close_to_tell": 3}, "mean_difference": 0.116, "mean_absolute_difference_as_percent_of_the_mean_size": 19.4, "mean_absolute_difference_in_changes_between_members_as_percent_of_their_mean_size": 18.8}, "r²SCAN with spin–orbit coupling against r²SCAN": {"on_each_member's_sign": {"agree": 2, "disagree": 1, "too_close_to_tell": 2}, "on_each_pair's_order": {"agree": 6, "disagree": 3, "too_close_to_tell": 1}, "mean_difference": -0.0334, "mean_absolute_difference_as_percent_of_the_mean_size": 17.5, "mean_absolute_difference_in_changes_between_members_as_percent_of_their_mean_size": 16.6}}}, {"quantity": "the mean weak-field Hall coefficient at 295 K, for the phonons' own scattering, in 1e-10 m³/C", "methods_and_checks": ["Plane-wave PAW DFT, on perfect crystals at zero pressure, some of which may really be disordered, or stable only at another pressure or temperature. The main method is r²SCAN. The linearised Boltzmann equation was solved at 295 K, at each functional's own 0 K lattice and without spin–orbit coupling, with harmonic phonons and their couplings from density-functional perturbation theory. It leaves out thermal expansion, anharmonicity, defects and all other scattering. The mean is a third of the Hall tensor's trace, and is negative for electrons. Our Hall coefficients missed their lab check, which was fixed beforehand for equal paths. In 15 nonmagnetic compounds at room temperature, two of them silicides and none an aluminide, the main method's differed from the measured ones by a median 59%, with one sign wrong, and 5 of 14 elements' signs were wrong too. For equal times the compounds' differed by 57%, with no sign wrong. With the phonons' own scattering they differed by 39%, with no sign wrong, in the 14 that gave a value. Most of the measurements are of films or were read off figures, and three doubtful ones were left out. Other studies of three of our worst misses, which we looked for only afterwards, differ from those used by up to tenfold and lie nearer to ours, so these figures may overstate our errors up to twofold."], "members": [{"member": "CaPd (Pm-3m)", "r²SCAN": -2.89, "PBEsol": -3.04, "RPBE": -3.56}, {"member": "CaCd (Pm-3m)", "r²SCAN": 0.295, "PBEsol": 0.58, "RPBE": 0.288}, {"member": "CaIn (Pm-3m)", "note": "Its lattice has imaginary harmonic phonons at 295 K in r²SCAN, of up to 1.7i meV. Whether the real crystal keeps this structure wasn't calculated. In PBEsol the program warned that its phonons hadn't converged with their meshes. There's no value in r²SCAN.", "PBEsol": -1.89, "RPBE": -0.586}, {"member": "CaHg (Pm-3m)", "note": "In r²SCAN the program puts the Hall tensor's numerical error at over 5%.", "r²SCAN": 0.069, "PBEsol": 0.243, "RPBE": 0.207}, {"member": "CaTl (Pm-3m)", "note": "In RPBE the program puts the Hall tensor's numerical error at over 5%.", "r²SCAN": 0.431, "PBEsol": 0.829, "RPBE": 0.141}], "agreement": {"margin": 0.05, "all methods": {"on_each_member's_sign": {"agree": 5, "disagree": 0}, "on_each_pair's_order": {"agree": 8, "disagree": 2}}, "RPBE against PBEsol": {"on_each_member's_sign": {"agree": 5, "disagree": 0}, "on_each_pair's_order": {"agree": 8, "disagree": 2}, "mean_difference": -0.0464, "mean_absolute_difference_as_percent_of_the_mean_size": 43.1, "mean_absolute_difference_in_changes_between_members_as_percent_of_their_mean_size": 43.8}, "r²SCAN against PBEsol": {"on_each_member's_sign": {"agree": 4, "disagree": 0}, "on_each_pair's_order": {"agree": 6, "disagree": 0}, "mean_difference": -0.177, "mean_absolute_difference_as_percent_of_the_mean_size": 21.5, "mean_absolute_difference_in_changes_between_members_as_percent_of_their_mean_size": 14.7}}}, {"quantity": "the transverse magnetoresistance at 295 K, in 10 T and for a path of 10 nm, in %", "methods_and_checks": ["Plane-wave PAW DFT, on perfect crystals at zero pressure, some of which may really be disordered, or stable only at another pressure or temperature. The main method is r²SCAN. Every method takes the main one's 0 K lattice. The transport is semiclassical, and the scattering isn't calculated: all states are assumed to have equal paths. It's a mean over three axes at right angles, and has no lab check."], "members": [{"member": "CaPd (Pm-3m)", "r²SCAN": 1.1, "PBEsol": 1.1, "LAK": 1.1, "HSE06": 0.94, "r²SCAN with spin–orbit coupling": 1.1}, {"member": "CaCd (Pm-3m)", "r²SCAN": 1.7, "PBEsol": 1.7, "LAK": 1.8, "HSE06": 1.8, "r²SCAN with spin–orbit coupling": 1.5}, {"member": "CaIn (Pm-3m)", "note": "Its lattice has imaginary harmonic phonons at 295 K in r²SCAN, of up to 1.7i meV. Whether the real crystal keeps this structure wasn't calculated.", "r²SCAN": 1.3, "PBEsol": 1.5, "LAK": 1.2, "HSE06": 1.3, "r²SCAN with spin–orbit coupling": 1.1}, {"member": "CaHg (Pm-3m)", "r²SCAN": 1.5, "PBEsol": 1.5, "LAK": 1.5, "HSE06": 1.6, "r²SCAN with spin–orbit coupling": 0.92}, {"member": "CaTl (Pm-3m)", "r²SCAN": 1.4, "PBEsol": 1.5, "LAK": 1.4, "HSE06": 1.6, "r²SCAN with spin–orbit coupling": 0.72}], "agreement": {"margin": 0.01, "all methods": {"on_each_member's_sign": {"agree": 5, "disagree": 0}, "on_each_pair's_order": {"agree": 4, "disagree": 4, "too_close_to_tell": 2}}, "PBEsol against r²SCAN": {"on_each_member's_sign": {"agree": 5, "disagree": 0}, "on_each_pair's_order": {"agree": 7, "disagree": 0, "too_close_to_tell": 3}, "mean_difference": 0.06, "mean_absolute_difference_as_percent_of_the_mean_size": 4.3, "mean_absolute_difference_in_changes_between_members_as_percent_of_their_mean_size": 35.7}, "LAK against r²SCAN": {"on_each_member's_sign": {"agree": 5, "disagree": 0}, "on_each_pair's_order": {"agree": 10, "disagree": 0}, "mean_difference": 0.0, "mean_absolute_difference_as_percent_of_the_mean_size": 2.9, "mean_absolute_difference_in_changes_between_members_as_percent_of_their_mean_size": 28.6}, "HSE06 against r²SCAN": {"on_each_member's_sign": {"agree": 5, "disagree": 0}, "on_each_pair's_order": {"agree": 9, "disagree": 0, "too_close_to_tell": 1}, "mean_difference": 0.048, "mean_absolute_difference_as_percent_of_the_mean_size": 8.0, "mean_absolute_difference_in_changes_between_members_as_percent_of_their_mean_size": 58.6}, "r²SCAN with spin–orbit coupling against r²SCAN": {"on_each_member's_sign": {"agree": 5, "disagree": 0}, "on_each_pair's_order": {"agree": 5, "disagree": 4, "too_close_to_tell": 1}, "mean_difference": -0.332, "mean_absolute_difference_as_percent_of_the_mean_size": 23.7, "mean_absolute_difference_in_changes_between_members_as_percent_of_their_mean_size": 124.3}}}]}